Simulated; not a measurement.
{"material": "amorphous Ge₂₂Sb₁₀Se₃₉Te₂₉", "nominal_atomic_percent": {"Ge": 22.0, "Sb": 10.0, "Se": 39.0, "Te": 29.0}, "how_its_cells_were_made": "A learned potential (a NEP) cooled 6 melts of about 100 atoms (starting temperature 1200 K) at 0.7 K/ps, under 0.3 GPa, and another, PET-MAD, annealed them. VASP, in r²SCAN+rVV10 without spin, then relaxed each glass's atoms and volume at 0 K. The melts were cooled under a load, which was chosen to bring six trial glasses near their measured densities. So fast a quench leaves more disorder than a real glass has, and the composition may really crystallise or unmix.", "cell": "Number 4 of 6. One cell's values scatter about the glass's.", "atoms_in_the_cell": {"Ge": 22, "Sb": 10, "Se": 39, "Te": 29}, "structure": {"method": "A learned potential's quench, last relaxed in r²SCAN+rVV10 by our DFT code.", "cubic_cell_side_angstrom": 14.888, "positions_angstrom": {"Ge": [[3.93, 8.9, 13.15], [3.0, 8.22, 7.12], [12.67, 10.26, 2.42], [13.6, 11.93, 10.86], [8.75, 12.51, 4.53], [13.66, 1.82, 6.87], [3.36, 3.05, 3.71], [8.21, 14.54, 12.35], [1.02, 14.33, 8.69], [9.87, 3.34, 0.5], [13.47, 2.92, 0.12], [3.27, 5.47, 5.68], [7.41, 0.55, 0.42], [7.54, 8.39, 11.65], [12.42, 12.55, 3.28], [14.17, 8.08, 7.56], [3.89, 0.86, 1.48], [8.25, 4.57, 12.56], [9.97, 9.14, 4.61], [0.12, 11.64, 14.86], [0.33, 9.76, 13.08], [13.06, 5.19, 8.28]], "Sb": [[10.94, 1.8, 4.81], [1.26, 4.8, 0.1], [3.75, 0.55, 10.97], [6.05, 11.94, 13.32], [7.35, 6.64, 0.9], [12.43, 14.33, 13.95], [1.13, 12.5, 3.47], [9.58, 5.49, 4.22], [3.97, 13.6, 6.41], [11.33, 7.93, 9.75]], "Se": [[6.68, 1.29, 13.16], [6.73, 4.5, 14.35], [10.78, 5.55, 8.78], [11.68, 0.52, 6.98], [12.08, 8.42, 3.8], [0.51, 2.65, 1.41], [4.86, 3.71, 5.44], [7.82, 10.0, 13.36], [14.48, 13.22, 12.68], [4.24, 3.23, 1.5], [4.48, 9.47, 8.45], [11.65, 2.03, 1.36], [13.64, 1.57, 13.09], [1.21, 0.85, 10.58], [13.59, 5.21, 14.45], [0.9, 0.71, 6.64], [9.31, 7.41, 6.08], [7.86, 14.19, 5.96], [6.93, 12.99, 11.12], [1.01, 9.53, 6.87], [7.16, 5.7, 3.32], [8.87, 9.61, 2.55], [5.81, 14.38, 1.83], [0.31, 10.23, 10.69], [10.11, 11.12, 5.91], [2.75, 0.74, 3.59], [13.97, 3.11, 8.86], [10.26, 13.6, 3.03], [13.82, 12.59, 5.14], [8.22, 2.21, 1.85], [8.9, 13.74, 14.52], [2.83, 12.79, 8.61], [1.61, 4.58, 4.2], [10.04, 3.05, 13.01], [13.27, 3.05, 4.9], [2.62, 5.98, 7.9], [4.01, 7.65, 5.03], [13.79, 6.15, 6.21], [12.26, 9.43, 7.77]], "Te": [[12.85, 8.63, 13.44], [6.42, 12.57, 7.33], [10.24, 0.43, 10.89], [9.49, 6.87, 12.5], [3.9, 11.08, 11.75], [4.44, 1.78, 8.52], [10.1, 12.99, 9.4], [0.38, 9.93, 2.35], [3.93, 3.0, 12.44], [2.71, 12.32, 0.54], [11.08, 11.27, 11.32], [4.4, 6.71, 1.35], [13.81, 14.1, 1.64], [14.21, 6.88, 9.95], [8.3, 9.39, 9.26], [13.54, 13.27, 8.66], [1.35, 3.91, 12.31], [5.3, 7.13, 11.81], [11.6, 10.55, 0.05], [10.33, 5.78, 1.02], [3.38, 11.33, 4.83], [6.59, 8.29, 7.34], [2.52, 14.88, 14.35], [7.05, 1.76, 9.36], [7.5, 4.4, 10.07], [9.04, 3.43, 6.11], [4.41, 9.37, 0.83], [6.93, 11.02, 3.39], [1.72, 7.56, 12.91]]}}, "density": {"method": "The volume that VASP's r²SCAN+rVV10 gave after the learned potential's quench.", "known_error": "It was about 4% under the measured density in 32 chalcogenide glasses and films.", "g_per_cm3": 4.83}, "thermal_conductivity": {"method": "Calculated by the harmonic theory of Allen and Feldman, in r²SCAN+rVV10 without spin, by our plane-wave PAW DFT code. That relaxed the cell's atoms again at its volume, to 0.003 eV/Å, and found its force constants by perturbation theory, at 300 eV and Γ. They were interpolated to 4×4×4 wavevectors, with the long-ranged forces of the Born charges. A mode's diffusivity sums its couplings to the others by the heat flux, and we gave that sum's delta function a Gaussian's standard deviation of 0.33 meV, which is four spacings of the lower half of the modes. The modes have Bose–Einstein statistics, and the structure is frozen at every temperature. Anharmonicity, the long free paths of sound waves, any electrons' heat and a film's interfaces are left out.", "known_error": "It usually reads low, and it failed its check on changes. For about 35 chalcogenide glasses and films at room temperature, it gave a median of about 0.75 of the measured value, and 0.6 to 1.15 for eight in ten. Most bulk selenides read about 0.7, as did Ge₂Sb₂Te₅, the best-measured film, while one laboratory's films and two Te-rich glasses mostly read high. It followed the changes among bulk Ge–Ga–Se glasses, but among like tellurides it did worse than assuming none. Other temperatures are unchecked, and many such glasses soften or crystallise below 600 K.", "at_300_k_w_per_m_k": 0.12, "along_x_y_and_z_at_300_k_w_per_m_k": [0.132, 0.125, 0.103], "by_temperature_w_per_m_k": {"100 K": 0.111, "150 K": 0.116, "200 K": 0.118, "250 K": 0.119, "300 K": 0.12, "400 K": 0.12, "500 K": 0.121, "600 K": 0.121}}, "dielectric_response": {"method": "Perturbation theory in r²SCAN+rVV10 by our DFT code, on one shifted k-point, with the ions' part from the harmonic modes at Γ. One soft mode can dominate that part in a cell.", "known_error": "These weren't checked against measurements, and defect levels in a quenched cell's gap can inflate them. In 99 chalcogenide cells the electronic constant was a median 6% above that of a method in VASP, and the static one 9%. In this cell, the program warned that the k-points may be too few for this response.", "electronic_dielectric_constant": 8.99, "static_dielectric_constant": 14.7, "mean_born_charges_e": {"Ge": 2.28, "Sb": 2.63, "Se": -1.41, "Te": -0.74}}, "run_times": ["r²SCAN+rVV10 relaxation, perturbation theory with a field and Allen–Feldman sums in our DFT code (100 atoms): 2,810 s on 16 vCPUs (AMD EPYC)."]}